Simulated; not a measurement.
{"material": "amorphous Sn₅₈Zn₄₂ oxide", "family": "amorphous oxide semiconductors", "design": {"base": "Zn", "second": "Sn", "second_percent": 58, "third": null, "third_percent": 0, "fourth": null, "fourth_percent": 0}, "nominal_atomic_percent": {"O": 61.24, "Sn": 22.48, "Zn": 16.28}, "method": "One cell of this glass, which learned potentials quenched from the melt and DFT then relaxed. One cell's values scatter about the glass's. Springs kept the hot anions from pairing. So fast a quench leaves more disorder than a real glass has, and the composition may really crystallise or unmix. VASP then calculated the cells in r²SCAN+rVV10 at one k-point, without spin. A cell counts as relaxed if no force is over 0.15 eV/Å. A learned potential proposes how the ions follow a strain or a field, and directions in which it slides are pinned. That can leave one cell's modulus a fifth too high. The moduli are Voigt's averages, an upper bound. Neighbours are counted within 1.32 times the cation's usual distance to its three nearest anions, and their means are over the cations. The mean bond length averages each kind of bond's median. The formation energy is from the elements' crystals and molecules, whose runs had their own cutoff and k-meshes, with no correction. The electrons' responses are plain r²SCAN's. ε∞ is from our DFT code, by perturbation theory on a 3×3×3 mesh, with the cells as VASP had relaxed them. The ions' part of κ is VASP's, with Born charges from a finite field at one k-point. The spectrum is VASP's, of independent electrons on a 3×3×3 mesh, with the empty bands raised by HSE06's shift. Tauc's line is fitted where α is 30,000 to 200,000 per cm, and no gap is given where it ends well below the cells' lowest transitions. The index is at 633 nm, from our DFT code's ε∞, with that spectrum's dispersion.", "check_against_measurements": {"summary": "Against measurements on dense films and bulk glasses of oxides and oxynitrides, this method's mean error, and its root-mean-square error in a change, were: density 1% low and 5% (45 cases); Young's modulus 18% low and 21% (29 cases); index 1% high and 3% (34 cases); dielectric constant κ 3% low and 37% (76 cases); Tauc gap 13% low and 23% (31 cases, and 1 with no value). Over amorphous materials of all sorts, they were 1% high and 2% for 50 bond lengths, and 1% high and 13% for 53 coordination numbers. No formation energy or thermal conductivity was compared. Those cases had ε∞ from VASP's finite field at one k-point, so the index and κ with our DFT code's ε∞ haven't been compared with measurements.", "properties": {"density": {"bar": "met", "least_change_taken_as_resolved": "12%"}, "Young's modulus": {"bar": "missed, with an error in a change of 21% (23% among films), against a bar of 11% and 64% for predicting no change", "least_change_taken_as_resolved": "26%"}, "refractive index": {"bar": "missed, with an error in a change of 4.1% among films, against a bar of 3.5% and 19% for predicting no change", "least_change_taken_as_resolved": "7%"}, "dielectric constant κ": {"bar": "missed, with an error in a change of 37% (45% among films), against a bar of 15% and 90% for predicting no change", "least_change_taken_as_resolved": "57%"}, "mean bond length": {"bar": "missed, with an error in a change of 2.7% among films, against a bar of 2% and 22% for predicting no change", "least_change_taken_as_resolved": "4%"}, "mean coordination number": {"bar": "missed, with an error in a change of 13% (15% among films), against a bar of 10% and 69% for predicting no change", "least_change_taken_as_resolved": "17%"}}}, "atoms_in_the_cell": {"O": 60, "Sn": 22, "Zn": 16}, "density_g_per_cm3": 6.413, "youngs_modulus_gpa": 132.303, "mean_coordination": 5.263, "mean_bond_length_angstrom": 2.048, "formation_energy_ev_per_atom": -1.712, "static_dielectric_constant": 15.843, "refractive_index": 2.139, "bulk_modulus_gpa": 133.0, "shear_modulus_gpa": 49.581, "electronic_dielectric_constant": 4.332, "hse06_gap_between_levels_at_gamma_ev": 2.073, "failures": [], "structure_from_the_learned_potential": {"cubic_cell_side_angstrom": 10.637, "positions_angstrom": {"O": [[0.76, 7.994, 5.205], [0.362, 3.973, 9.999], [0.027, 1.904, 6.468], [9.337, 5.851, 0.191], [5.537, 4.22, 1.076], [4.253, 1.08, 3.463], [3.184, 1.282, 8.73], [5.306, 9.472, 2.259], [0.511, 9.944, 6.877], [10.632, 8.582, 0.769], [9.185, 6.352, 5.088], [4.842, 6.857, 2.578], [3.796, 2.833, 5.62], [3.216, 7.617, 7.753], [3.068, 3.978, 10.303], [5.551, 2.753, 9.121], [9.941, 7.028, 2.722], [8.354, 4.394, 2.417], [10.288, 10.014, 3.841], [2.976, 8.61, 1.039], [1.591, 0.489, 1.329], [0.939, 4.569, 4.841], [7.672, 8.963, 4.503], [8.222, 9.76, 1.655], [7.333, 8.024, 10.287], [9.735, 1.724, 1.329], [8.513, 9.763, 7.205], [6.596, 0.745, 4.98], [0.729, 6.054, 7.378], [0.622, 1.256, 9.171], [9.486, 7.452, 8.572], [5.439, 0.295, 7.292], [6.831, 5.121, 9.144], [1.789, 3.736, 7.504], [5.577, 4.06, 3.726], [3.552, 5.977, 5.447], [6.525, 8.077, 7.627], [9.332, 10.482, 9.704], [6.844, 0.329, 9.805], [6.671, 3.578, 6.504], [2.942, 10.605, 6.054], [0.308, 4.079, 2.158], [2.035, 6.133, 2.706], [4.32, 1.212, 0.764], [9.103, 4.548, 7.771], [3.184, 3.541, 2.547], [1.662, 9.29, 9.213], [1.39, 1.348, 4.088], [9.046, 3.724, 5.09], [6.833, 1.527, 2.146], [4.695, 9.328, 9.882], [5.041, 8.806, 5.494], [8.155, 1.747, 7.484], [8.191, 2.793, 10.272], [4.482, 5.178, 7.747], [4.633, 6.642, 10.307], [6.204, 6.074, 5.719], [1.676, 6.527, 10.278], [2.706, 9.302, 3.555], [7.2, 7.086, 1.986]], "Sn": [[9.501, 8.214, 4.297], [5.029, 4.411, 5.689], [9.855, 5.008, 3.624], [8.043, 0.898, 0.63], [1.379, 10.117, 4.898], [4.967, 0.737, 9.412], [9.468, 3.791, 0.812], [8.825, 7.761, 1.072], [4.948, 4.639, 9.793], [9.808, 0.649, 7.728], [4.555, 0.974, 5.523], [3.109, 7.971, 9.745], [1.916, 2.779, 9.211], [10.622, 3.869, 6.536], [3.422, 10.41, 1.964], [6.791, 9.645, 6.222], [5.626, 7.943, 0.934], [4.903, 7.205, 6.783], [7.428, 3.31, 8.46], [0.537, 10.291, 10.519], [0.002, 5.924, 9.277], [5.053, 2.575, 2.207]], "Zn": [[1.804, 6.441, 4.616], [7.942, 5.267, 6.112], [1.946, 4.63, 1.23], [2.592, 5.563, 7.338], [0.111, 8.009, 7.168], [6.615, 5.294, 2.452], [6.937, 10.33, 3.11], [4.436, 8.275, 3.764], [2.262, 3.011, 4.197], [3.866, 5.323, 2.834], [7.651, 6.77, 8.732], [7.721, 9.412, 9.005], [2.251, 10.475, 7.817], [1.416, 7.562, 1.64], [0.164, 1.086, 2.716], [7.806, 2.245, 5.537]]}}, "structure_relaxed_by_dft": {"cubic_cell_side_angstrom": 10.614, "positions_angstrom": {"O": [[0.754, 7.987, 5.191], [0.35, 3.959, 9.958], [0.047, 1.895, 6.458], [9.308, 5.834, 0.192], [5.543, 4.21, 1.069], [4.249, 1.076, 3.456], [3.174, 1.282, 8.691], [5.294, 9.454, 2.248], [0.518, 9.928, 6.861], [10.613, 8.558, 0.764], [9.17, 6.332, 5.077], [4.823, 6.838, 2.565], [3.781, 2.834, 5.611], [3.204, 7.62, 7.73], [3.063, 3.97, 10.272], [5.538, 2.742, 9.103], [9.933, 7.003, 2.715], [8.335, 4.368, 2.412], [10.252, 9.994, 3.825], [2.956, 8.598, 1.036], [1.589, 0.492, 1.336], [0.941, 4.559, 4.828], [7.652, 8.939, 4.504], [8.21, 9.734, 1.653], [7.305, 7.995, 10.274], [9.714, 1.716, 1.321], [8.513, 9.734, 7.173], [6.585, 0.748, 4.962], [0.716, 6.055, 7.356], [0.607, 1.265, 9.169], [9.46, 7.454, 8.574], [5.428, 0.303, 7.274], [6.82, 5.104, 9.12], [1.791, 3.735, 7.477], [5.561, 4.052, 3.724], [3.551, 5.976, 5.43], [6.513, 8.066, 7.617], [9.308, 10.453, 9.685], [6.825, 0.318, 9.779], [6.646, 3.554, 6.49], [2.947, 10.571, 6.031], [0.312, 4.071, 2.144], [2.034, 6.113, 2.708], [4.308, 1.211, 0.756], [9.087, 4.536, 7.756], [3.175, 3.523, 2.527], [1.648, 9.263, 9.197], [1.379, 1.348, 4.08], [9.032, 3.706, 5.069], [6.818, 1.524, 2.137], [4.668, 9.315, 9.854], [5.033, 8.792, 5.476], [8.147, 1.737, 7.456], [8.176, 2.78, 10.239], [4.471, 5.177, 7.733], [4.626, 6.628, 10.284], [6.199, 6.066, 5.709], [1.674, 6.5, 10.255], [2.682, 9.28, 3.541], [7.202, 7.077, 2.019]], "Sn": [[9.473, 8.19, 4.285], [5.015, 4.406, 5.691], [9.838, 4.99, 3.61], [8.022, 0.89, 0.625], [1.368, 10.101, 4.89], [4.95, 0.731, 9.388], [9.449, 3.777, 0.803], [8.809, 7.74, 1.064], [4.94, 4.63, 9.774], [9.795, 0.645, 7.717], [4.544, 0.983, 5.51], [3.1, 7.949, 9.728], [1.913, 2.773, 9.179], [10.602, 3.857, 6.517], [3.415, 10.392, 1.96], [6.778, 9.638, 6.215], [5.62, 7.915, 0.946], [4.892, 7.202, 6.765], [7.41, 3.293, 8.434], [0.536, 10.274, 10.504], [10.611, 5.913, 9.255], [5.043, 2.571, 2.197]], "Zn": [[1.797, 6.437, 4.615], [7.925, 5.26, 6.103], [1.949, 4.641, 1.213], [2.578, 5.57, 7.34], [0.107, 8.001, 7.159], [6.605, 5.284, 2.458], [6.924, 10.303, 3.11], [4.408, 8.252, 3.755], [2.251, 3.011, 4.182], [3.858, 5.301, 2.871], [7.632, 6.751, 8.714], [7.712, 9.378, 8.982], [2.271, 10.422, 7.794], [1.413, 7.56, 1.674], [0.141, 1.067, 2.718], [7.79, 2.239, 5.504]]}}, "run_times": ["r²SCAN response to a field in our DFT code, 4 runs (98 atoms): 26 to 28 s each on one H100."]}